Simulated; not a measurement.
{"formula": "Ru2ZnSi2", "space_group": "P4/mbm", "property": "plasma frequency and Fermi velocity", "method": {"name": "r²SCAN", "program": "The DFT code and BoltzTraP2 26.3.1", "known_error": "In our tests on 28 metals, its plasma frequencies missed the measured ones by 13% in the median and were mostly too high, most of all in the magnets Fe and FeSn, at 1.7 and 2.6 times the measured."}, "notes": ["BoltzTraP2 interpolated the bands from 160 irreducible k-points. The sums over the Fermi surface are at 300 K, without spin–orbit coupling. The plasma frequency is Drude's, unscreened. All electrons are taken to have one mean free path λ, which isn't calculated. Correlations that make electrons heavier are left out."], "structure": {"cell": {"a": 6.855, "c": 2.882}, "sites": [["Ru", "4g", 0.1514, 0.6514, 0], ["Zn", "2a", 0, 0, 0], ["Si", "4h", 0.3566, 0.8566, 0.5]], "relaxed_in": "r²SCAN", "starting_structure": "a calculated one from the Alexandria database"}, "values": {"plasma_frequency_eV": 4.79, "rms_fermi_velocity_1e5_m_per_s": 5.81, "resistivity_times_mean_free_path_1e-16_ohm_m2": 13.2, "lowest_plasma_frequency_eV": 4.78, "highest_plasma_frequency_eV": 4.82, "resistivity_times_mean_free_path_along_best_axis_1e-16_ohm_m2": 12.7, "resistivity_times_mean_free_path_along_worst_axis_1e-16_ohm_m2": 13.5}, "ground_state": {"method": "r²SCAN", "program": "dft", "energy_above_hull_meV_per_atom": 109, "magnetic_order": "none"}, "notes_on_the_results": {"notes": ["The plasma frequency is 4.78 eV in the ab plane and 4.82 along c, with a root mean square of 4.79. On their own k-mesh, these sums have 0.35 states per eV and atom at the Fermi level.", "The resistivity times λ is 13.5 × 10⁻¹⁶ Ω m² in the ab plane and 12.7 along c, with a harmonic mean of 13.2."]}, "run_times": {"this_property": ["r²SCAN single point with band energies (10 atoms, 350 k-points, bands at 69 k-points): 19 s on 4 vCPUs (Intel Xeon).", "r²SCAN single point with band energies, 2 runs (10 atoms, 350 k-points): 9 s (bands at 160 k-points) and 14 s (bands at 320 k-points) on 16 vCPUs (Intel Xeon).", "BoltzTraP2, band interpolation and Boltzmann transport, 2 runs (10 atoms, 5 bands): 4 s (69 irreducible k-points) and 4 s (160 irreducible k-points) on 4 vCPUs (AMD EPYC).", "Together these used 7.9 vCPU-minutes."]}}